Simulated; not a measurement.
{"formula": "TlCdZnCl5", "space_group": "C2/c", "property": "electric field gradients and quadrupole couplings", "method": {"name": "r²SCAN+rVV10", "program": "dft", "known_error": "In our tests on 74 crystals, 83 quadrupole couplings of various elements lay typically 10% from the measured ones, and within 25% four times in five, though small ones can be far off."}, "notes": ["The gradients are for atoms at rest. Vzz is the tensor's principal value of largest size. A coupling is the size of eQVzz/h, for the isotope's tabulated quadrupole moment Q (Stone, IAEA, INDC(NDS)-0833, 2021). A site's number counts its element's sites in the structure's order.", "Spin–orbit coupling is left out, which can move the gradients at and beside Tl. In our tests it moved some heavy elements' by next to nothing, and Bi's in Bi₂Se₃ by over half.", "We haven't compared a gradient at Tl with measurement, so the known error doesn't cover it.", "The remaining notes are on the crystal's structure and ground state.", "Without spin–orbit coupling, the gap in r²SCAN+rVV10 of a halide of Tl or Pb is typically about 10% too narrow."], "values": {"sites": {"Tl": {"Vzz_1e21_V_per_m2": 11.0, "asymmetry": 0.02}, "Cd": {"Vzz_1e21_V_per_m2": -9.17, "asymmetry": 0.28}, "Zn": {"Vzz_1e21_V_per_m2": -1.38, "asymmetry": 0.48, "isotope": "67Zn", "quadrupole_coupling_size_MHz": 4.07, "highest_NQR_line_MHz": 1.17}, "Cl1": {"Vzz_1e21_V_per_m2": 11.3, "asymmetry": 0.79, "Vzz_axis": "along c", "isotope": "35Cl", "quadrupole_coupling_size_MHz": 22.4, "highest_NQR_line_MHz": 12.3}, "Cl2": {"Vzz_1e21_V_per_m2": 10.0, "asymmetry": 0.5, "Vzz_axis": "at 16° to its shortest bond (to Zn)", "isotope": "35Cl", "quadrupole_coupling_size_MHz": 19.7, "highest_NQR_line_MHz": 10.3}, "Cl3": {"Vzz_1e21_V_per_m2": 10.9, "asymmetry": 0.28, "Vzz_axis": "at 13° to its shortest bond (to Zn)", "isotope": "35Cl", "quadrupole_coupling_size_MHz": 21.6, "highest_NQR_line_MHz": 10.9}}}, "structure": {"cell": {"a": 8.66, "b": 11.681, "c": 9.148, "beta": 112.28}, "sites": [["Tl", "4e", 0, 0.3514, 0.25], ["Cd", "4a", 0, 0, 0], ["Zn", "4e", 0, 0.6852, 0.25], ["Cl", "4e", 0, 0.0854, 0.25], ["Cl", "8f", 0.1191, 0.2071, 0.6157], ["Cl", "8f", 0.1845, 0.4239, 0.9457]], "relaxed_in": "r²SCAN+rVV10", "starting_structure": "a calculated one from the Alexandria database"}, "ground_state": {"method": "r²SCAN+rVV10", "program": "dft", "energy_above_hull_meV_per_atom": 26, "magnetic_order": "none"}, "notes_on_the_results": {"notes": ["By Löwdin's projections, Cl1's p orbital along the axis of Vzz holds 1.79 electrons, and the two across it 1.92 each on average; Cl2's p orbital along the axis of Vzz holds 1.80 electrons, and the two across it 1.91 each on average; Cl3's p orbital along the axis of Vzz holds 1.80 electrons, and the two across it 1.92 each on average. These counts move charge from anions to cations, so they compare only between sites with like neighbours, and to about 0.03 electron. In our tests an imbalance of under 0.2 electron followed the gradient poorly."]}, "run_times": {"this_property": ["r²SCAN+rVV10 single point with electric field gradients (16 atoms, 100 k-points): 24 s on 16 vCPUs (Intel Xeon).", "r²SCAN+rVV10 single point (16 atoms, 100 k-points): 30 s on 16 vCPUs (Intel Xeon).", "Together these used 14 vCPU-minutes."]}}